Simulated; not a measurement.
{"formula": "Ni2Pd9Cu", "space_group": "P4/mmm", "property": "relaxed structure and formation energy", "method": {"name": "r²SCAN", "program": "dft", "known_error": "On magnetic metals in our tests, it missed measured formation enthalpies by 0.08 eV per atom and volumes by 2% on average. Its competing phases and elements may have used any of our builds. Put on one zero, their energies agreed within 0.13 meV per atom in nine of ten, but about one magnetic run in fifty ended in another state."}, "notes": ["A learned potential took the relaxation's first steps, and DFT finished it. No distortion of lower symmetry was looked for, except any that an order of spins or orbitals brings, so the crystal may be unstable against one.", "The hull is built from a list of measured and predicted phases of these elements, in the same method. Most of those were relaxed by a learned potential and then loosely by DFT, which in a few left the potential's cell as it was.", "In our tests the cohesive energies of 22 transition metals missed by 0.4 eV per atom on average, and a compound carries its elements' errors in proportion.", "The states at the Fermi level are averaged over about 0.1 eV.", "A label such as Pd1 counts that element's sites, in the structure's order.", "The formation energy is relative to ferromagnetic fcc Ni, fcc Pd (ferromagnetic in r²SCAN, unlike the real metal; the moments lower that metal by about 10 meV per Pd atom) and fcc Cu.", "Our list of phases has no other structure of this formula, so none was compared.", "r²SCAN can give a metal moments that are too large, or that the real one lacks, and can choose the wrong order."], "caution": "Some of these results are doubtful; see the notes after them.", "values": {"formation_energy_eV_per_atom": -0.007, "energy_above_hull_meV_per_atom": 29, "cohesive_energy_eV_per_atom": 4.18, "band_gap_eV": 0.0, "states_at_fermi_level_per_eV_per_atom": 0.97, "unenhanced_sommerfeld_coefficient_mJ_per_K2_per_mol_of_atoms": 2.29, "density_g_per_cm3": 11.15, "volume_Å3_per_atom": 14.13, "magnetic_order": "ferromagnetic", "kind_of_order_is_decided_in_this_method": false, "net_moment_μB_per_formula_unit": 4.63, "dimensions_of_bonding": 3, "is_polar": false, "nearest_neighbours_Å": {"Ni–Pd": 2.7, "Pd–Pd": 2.71, "Pd–Cu": 2.72}, "neighbours": {"Ni": "12 Pd (4 at 2.70 and 8 at 2.72 Å) [cuboctahedron]", "Pd1": "4 Cu at 2.72 Å and 8 Pd at 2.72 Å [cuboctahedron]", "Pd2": "8 Pd (4 at 2.71 and 4 at 2.72 Å) and 4 Ni at 2.72 Å [cuboctahedron]", "Pd3": "8 Pd at 2.71 Å and 4 Ni at 2.72 Å [cuboctahedron]", "Pd4": "2 Ni at 2.70 Å, 8 Pd (2 at 2.71 and 6 at 2.72 Å) and 2 Cu at 2.72 Å [cuboctahedron]", "Cu": "12 Pd at 2.72 Å [cuboctahedron]"}, "shortest_distances_of_other_pairs_Å": {"Ni–Cu": 3.82, "Ni–Ni": 3.84, "Cu–Cu": 3.84}, "lowest_mixture_of_other_formulas": [{"formula": "NiPd3", "space_group": "P4/mmm", "share_of_atoms": 0.667, "formation_energy_eV_per_atom": -0.023, "structure_is_by_analogy": true}, {"formula": "PdCu", "space_group": "Pm-3m", "share_of_atoms": 0.167, "formation_energy_eV_per_atom": -0.124, "structure_is_from": "the Materials Project"}, {"formula": "Pd", "share_of_atoms": 0.167}], "energy_above_that_mixture_meV_per_atom": 29}, "structure": {"cell": {"a": 3.841, "c": 11.498}, "sites": [["Ni", "2g", 0, 0, 0.3323], ["Pd", "1c", 0.5, 0.5, 0], ["Pd", "2e", 0, 0.5, 0.5], ["Pd", "2h", 0.5, 0.5, 0.334], ["Pd", "4i", 0, 0.5, 0.1678], ["Cu", "1a", 0, 0, 0]], "relaxed_in": "r²SCAN", "before_relaxation": {"source": "a calculated one from the Alexandria database", "space_group": "P4/mmm", "cell": {"a": 3.873, "c": 11.611}, "sites": [["Ni", "2g", 0, 0, 0.3352], ["Pd", "1c", 0.5, 0.5, 0], ["Pd", "2e", 0, 0.5, 0.5], ["Pd", "2h", 0.5, 0.5, 0.334], ["Pd", "4i", 0, 0.5, 0.1682], ["Cu", "1a", 0, 0, 0]]}}, "notes_on_the_results": {"notes": ["Opposed spins lay about as low or lower in the rougher runs, and that order may not have been relaxed in the structure by which parallel spins then gained, so the kind of order isn't decided.", "A distortion to a lower symmetry strains the crystal by up to 0.3% and shifts atoms by up to 0.02 Å, which is averaged out in the structure that is given."]}, "run_times": {"relaxation_and_ground_state": ["The learned potential PET-OMat, first guess at the structure, which DFT may not use (12 atoms): 9 s on 4 vCPUs (AMD EPYC).", "r²SCAN single point, 7 runs (12 atoms, spin-polarised): from 59 s (50 k-points) to 3.1 min (200 k-points, light settings) on 4 vCPUs (Intel Xeon), summing to 16 min.", "r²SCAN single point, 10 runs (spin-polarised): from 13 s (24 atoms, 100 k-points, light settings) to 98 s (24 atoms, 128 k-points, light settings) on 16 vCPUs, summing to 7.3 min.", "r²SCAN relaxation (12 atoms, 256 k-points, spin-polarised, 6 steps): 69 s on 16 vCPUs (AMD EPYC).", "r²SCAN single point (12 atoms, 243 k-points, light settings): 26 s on 4 vCPUs (Intel Xeon).", "r²SCAN single point, 9 runs (spin-polarised): from 38 s (24 atoms, 128 k-points, light settings) to 6.2 min (48 atoms, 64 k-points, light settings) on 16 vCPUs, summing to 19 min.", "r²SCAN relaxation, 7 runs (spin-polarised): from 61 s (24 atoms, 120 k-points, 5 steps) to 6.3 min (48 atoms, 162 k-points, 3 steps) on 16 vCPUs, summing to 17 min.", "r²SCAN single point with band energies (48 atoms, 162 k-points, bands at 84 k-points, spin-polarised): 4.6 min on 16 vCPUs (Intel Xeon).", "Together these used 14 vCPU-hours."]}}